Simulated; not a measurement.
{"formula": "Zr2IrSi2", "space_group": "P4/mbm", "property": "phonon-limited electrical resistivity", "method": {"name": "Harmonic phonons and their coupling to the electrons by linear response in r²SCAN, without spin–orbit coupling, and then the Boltzmann equation, whose result our own script scales to the converged plasma energy", "program": "dft", "known_error": "In our tests it gave 0.35 to 1.6 times the measured resistivities of 37 compounds, and typically 0.85 times."}, "notes": ["The mesh of phonons stands for a supercell 12 Å wide. The electrons' smearing of 0.4 eV, with which the phonons were calculated, can hide a weak charge-density wave. For the sums over the Fermi surface, the phonons and their coupling were interpolated onto a much denser mesh.", "The resistivity that is given without an axis is the inverse of the conductivity's mean over directions, the mean free path is a mean too, and the plasma energy a root mean square.", "Spin–orbit coupling is left out, which may matter with Ir.", "In our tests on 20 superconductors, λ in r²SCAN was typically 1.5 times the value inferred from experiment."], "caution": "Some of these results are doubtful; see the notes after them.", "structure": {"cell": {"a": 6.262, "c": 4.238}, "sites": [["Zr", "4g", 0.1689, 0.6689, 0], ["Ir", "2b", 0, 0, 0.5], ["Si", "4h", 0.3646, 0.8646, 0.5]], "relaxed_in": "r²SCAN", "starting_structure": "a calculated one from the Alexandria database"}, "values": {"resistivity_300K_microohm_cm": 78, "resistivity_by_axis_300K_microohm_cm": {"a": 120, "c": 47}, "resistivity_rise_300K_percent_per_K": 0.38, "resistivity_77K_microohm_cm": 11, "resistivity_of_8nm_wire_along_best_of_three_axes_300K_microohm_cm": 62, "current_weighted_mean_free_path_300K_nm": 4.2, "drude_lifetime_300K_fs": 12, "electronic_thermal_conductivity_by_wiedemann_franz_300K_W_per_m_K": 9.4, "plasma_energy_eV": 2.3, "plasma_energy_by_axis_eV": {"a": 1.7, "c": 3.1}, "root_mean_square_fermi_speed_1e6_m_per_s": 0.27, "states_of_both_spins_at_fermi_level_per_eV_per_atom": 0.46, "electron_phonon_coupling_lambda": 0.35, "transport_electron_phonon_coupling": 0.38, "phonon_energy_below_which_half_of_the_transport_coupling_lies_meV": 18, "phonon_energy_below_which_half_of_the_resistivity_at_77K_lies_meV": 16}, "ground_state": {"method": "r²SCAN", "program": "dft", "energy_above_hull_meV_per_atom": 13, "magnetic_order": "none"}, "notes_on_the_results": {"notes": ["In μΩ cm, the resistivity is 1207 times the transport coupling, λ_tr, over the square of the plasma energy in eV, times 0.93 for how fully 300 K excites the phonons, and times 0.96 for the rest: the current favours the states that scatter least, and the bands change within kT of the Fermi level. The rise with temperature and the value at 77 K are by Ziman's formula, which at 77 K lay 10 to 80% above the full Boltzmann equation in our tests.", "The wire is a square one along c, the best of three directions at right angles, whose walls scatter every electron diffusely. Wires in other directions may differ: in our two tests on cubic metals, they gave up to 7% more in NiAl, and about twice as much in ReO₃.", "The mean free path isn't scaled to the converged plasma energy, and its convergence with the mesh for the Fermi surface wasn't checked. With an eighth of the points on the mesh for the Fermi surface, the resistivity comes out within 1%, and the wire's differs by under 1%. The full mesh's density of states is within 3% of the converged one. The phonons' own mesh wasn't refined. At q = (0.5, 0, 0) and q = (0.5, 0, 0.5) in the reciprocal axes of the cell that is given, where a distortion would double the primitive cell, the phonons are merely interpolated, so an instability there could be missed."]}, "run_times": {"this_property": ["r²SCAN single point, 2 runs (10 atoms): 9 s (54 k-points) and 31 s (512 k-points) on 4 vCPUs (Intel Xeon).", "r²SCAN relaxation (10 atoms, 216 k-points, 2 steps): 16 s on 4 vCPUs (Intel Xeon).", "r²SCAN DFPT electron–phonon coupling with its ground state, Boltzmann resistivity and Eliashberg equations (10 atoms, 216 k-points, 8-point q-mesh, 4,096-point fine k- and q-mesh): 26 min on 60 vCPUs (Intel Xeon).", "Together these used 26 vCPU-hours."]}}